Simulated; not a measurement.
{"formula": "Tl2IrF6", "space_group": "P-3m1", "property": "orbital make-up of the electronic states", "method": {"name": "r²SCAN, with Löwdin's projections of the states", "program": "our DFT code", "known_error": "In our tests on 61 crystals, our DFT code and VASP agreed within 0.05 eV on a centre and 1 point on a share nine times in ten, but another choice of orbitals often changes a share by 10 to 60% of itself, and typically moves a centre by 0.1 eV, or by 0.3 for an early metal's d and 0.7 for a metal's p."}, "notes": ["Our DFT code projects the states on free atoms' orbitals, made orthogonal by Löwdin's method, and our own script averages over energy, so counts and shares are approximate.", "A shell's centre is the mean energy of the middle 80% of its filled states, over all its element's atoms, and its marks are the means around their 10% and 90% points. Its count includes its share of the bonds, so a formally empty shell has one too.", "What a shell has below the lowest energy that is counted, as in the 2s bands of N, O and F, is left out, so its count can be short.", "Energies are from the valence-band top, and states are counted down to −12 eV, or −17 for Tl 6s. A shell may have gaps between its marks, so its centre is a mean and needn't be a level. Weight in a distant band can pull a mark far out, and the centre too.", "The shares of the highest filled and the lowest empty state are means over any states that are degenerate with them. Those within 0.3 eV can differ, since a flatter band nearby can outweigh that state.", "The rest of the states lies in shells that aren't named, such as most elements' outer s, or in no orbital, as between the atoms. Most metals' empty p shells aren't projected on, so their neighbours' counts and shares take in part of that weight.", "These states are calculated without spin–orbit coupling, which would split Ir 5d and Tl 6p.", "The remaining notes are on the crystal's structure and ground state.", "With spin–orbit coupling a gap in r²SCAN is usually too narrow, so it needn't be nearer the real one than the gap without.", "The magnetic orders were compared without spin–orbit coupling, which is strong on Ir, and can change which is lowest.", "r²SCAN can choose the wrong magnetic order, or give one to a crystal that really has none."], "caution": "The crystal's structure or ground state is in some doubt; see the notes after the results.", "values": {"filled_shells": {"Tl 6s": {"electrons_per_atom": 1.9, "centre_eV": -2.92, "lower_mark_eV": -6.0, "upper_mark_eV": -1.9}, "Tl 6p": {"electrons_per_atom": 0.4, "centre_eV": -4.67, "lower_mark_eV": -6.7, "upper_mark_eV": -1.7}, "Ir 5d": {"electrons_per_atom": 6.5, "centre_eV": -3.29, "lower_mark_eV": -6.9, "upper_mark_eV": -0.1}, "F 2p": {"electrons_per_atom": 5.5, "centre_eV": -4.5, "lower_mark_eV": -6.6, "upper_mark_eV": -2.6}}, "shares_within_0.3_eV_of_the_valence_band_top_percent": {"Ir 5d": 63, "F 2p": 34, "Tl 6s": 2, "Tl 6p": 1, "the rest": 1}, "shares_within_0.3_eV_of_the_conduction_band_bottom_percent": {"Ir 5d": 72, "F 2p": 25, "Tl 6p": 1, "the rest": 1}, "shares_of_the_highest_filled_state_percent": {"Ir 5d": 60, "F 2p": 35, "Tl 6s": 3, "the rest": 1}, "shares_of_the_lowest_empty_state_percent": {"Ir 5d": 73, "F 2p": 24, "Tl 6p": 2, "the rest": 1}}, "structure": {"cell": {"a": 5.969, "c": 4.771}, "sites": [["Tl", "2d", "1/3", "2/3", 0.2916], ["Ir", "1a", 0, 0, 0], ["F", "6i", 0.1577, 0.8423, 0.7758]], "relaxed_in": "r²SCAN", "starting_structure": "a calculated one, made by putting other elements into a structure from the Materials Project or the Crystallography Open Database and relaxing it with the learned potential PET-OMat"}, "ground_state": {"method": "r²SCAN", "program": "our DFT code", "energy_above_hull_meV_per_atom": 0, "magnetic_order": "antiferromagnetic"}, "notes_on_the_results": {"notes": ["The remaining notes are on the crystal's structure and ground state.", "Without a U, the gap in r²SCAN of a compound with moments on an open d shell can be several times too narrow.", "Spin–orbit coupling takes the ground state's largest spin moment from 0.52 to 0.28 μB."]}, "run_times": {"this_property": ["Our DFT code, r²SCAN single point with density of states (18 atoms, 6×6×6 k-mesh, 11×11×11 k-mesh for the density of states, spin-polarised): 1.8 min on 16 vCPUs (AMD EPYC)."]}}